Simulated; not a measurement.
{"formula": "SrNb2O6", "space_group": "P2_1/c", "property": "electronic permittivity and Born charges", "method": {"name": "HSE06 perturbation theory, with the ions held, on the structure from r²SCAN", "program": "dft", "known_error": "In our tests of HSE06 on 19 crystals without moments, the electronic permittivity was typically 2% from the measured one, and at worst 35% too low."}, "notes": ["The indices and the reflectance, at normal incidence, hold well below the gap and above the vibrations, and the polarisability is by Clausius and Mossotti's relation. A single permittivity is a mean over directions, and the single index and the reflectance follow from the mean electronic permittivity. The principal indices are listed lowest first, and the birefringence is their spread.", "Tensors have x along a and y in the plane of a and b, and a Born tensor is that of the atom at its site's listed position, with a row for each direction of the field. An element's sites are numbered in the structure's order.", "The structure's stability wasn't tested in HSE06.", "The remaining notes are on the crystal's structure and ground state.", "In a wide-gap oxide of Ti, V, Nb, Ta, Mo or W, the gap in r²SCAN is typically 0 to 15% below the measured edge of absorption, by our tests."], "structure": {"cell": {"a": 7.717, "b": 5.601, "c": 11.046, "beta": 90.32}, "sites": [["Sr", "4e", 0.2499, 0.0352, 0.0391], ["Nb", "4e", 0.0122, 0.5258, 0.144], ["Nb", "4e", 0.4764, 0.0336, 0.3573], ["O", "4e", 0.0336, 0.7187, 0.9743], ["O", "4e", 0.0483, 0.6373, 0.712], ["O", "4e", 0.2486, 0.1408, 0.3711], ["O", "4e", 0.2508, 0.0328, 0.6462], ["O", "4e", 0.4491, 0.6421, 0.7129], ["O", "4e", 0.4668, 0.7195, 0.9743]], "relaxed_in": "r²SCAN", "starting_structure": "a measured one from the Crystallography Open Database"}, "values": {"electronic_permittivity": 4.41, "refractive_index": 2.1, "principal_refractive_indices": [2.007, 2.126, 2.165], "birefringence": 0.157, "reflectance_below_the_gap": 0.126, "electronic_polarisability_Å3_per_formula_unit": 15.2, "electronic_permittivity_tensor": [[4.66, 0, -0.06], [0, 4.03, 0], [-0.06, 0, 4.55]], "born_charges_e": [{"site": "Sr", "mean": 2.69, "tensor": [[2.5, 0.08, -0.15], [0.01, 3.16, -0.22], [0, -0.11, 2.4]]}, {"site": "Nb1", "mean": 6.71, "tensor": [[7.49, -0.95, 0.01], [0.68, 5.37, -0.39], [-0.18, 1.08, 7.27]]}, {"site": "Nb2", "mean": 6.74, "tensor": [[7.39, -1.25, -0.22], [0.03, 5.57, 0.32], [-0.18, -0.88, 7.26]]}, {"site": "O1", "mean": -2.51, "tensor": [[-1.62, -0.2, -0.26], [-0.26, -2.27, -0.27], [-0.31, -0.81, -3.64]]}, {"site": "O2", "mean": -2.78, "tensor": [[-1.44, -0.07, 0.49], [-0.07, -3.37, 1.86], [0.53, 2.07, -3.51]]}, {"site": "O3", "mean": -2.78, "tensor": [[-5.46, 0.43, 0.13], [0.38, -1.48, -0.24], [0.13, -0.14, -1.41]]}, {"site": "O4", "mean": -2.79, "tensor": [[-5.79, -0.22, 0.06], [0.11, -1.34, 0.03], [0.06, 0.23, -1.23]]}, {"site": "O5", "mean": -2.77, "tensor": [[-1.42, -0.36, -0.01], [-0.34, -3.32, 1.96], [0.03, 2.13, -3.56]]}, {"site": "O6", "mean": -2.52, "tensor": [[-1.64, -0.01, -0.05], [0.12, -2.33, -0.4], [-0.1, -0.88, -3.58]]}]}, "ground_state": {"method": "r²SCAN", "program": "dft", "energy_above_hull_meV_per_atom": 0, "magnetic_order": "none"}, "notes_on_the_results": {"notes": ["The field's k-mesh was a little too coarse. So the response is corrected by two thirds of the change that r²SCAN shows from that mesh to a converged one, since HSE06's electronic permittivity changed by about that share in our tests. Uncorrected, its mean is 4.37."]}, "run_times": {"this_property": ["HSE06 single point (36 atoms, 8 k-points): 2.5 min on 16 vCPUs (Intel Xeon).", "HSE06 DFPT permittivity and Born charges with their ground state (36 atoms, 8 k-points): 28 min on 16 vCPUs (AMD EPYC).", "r²SCAN DFPT permittivity and Born charges with their ground state, 2 runs (36 atoms): 1.8 min (8 k-points) and 4.5 min (24 k-points, 128-point k-mesh for the field's response in a reduced basis) on 16 vCPUs (AMD EPYC).", "Together these used 9.9 vCPU-hours."]}}